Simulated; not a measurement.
{"formula": "Tl2SeS4", "space_group": "C2/m", "property": "effective masses", "method": {"name": "r²SCAN+rVV10 without spin–orbit coupling or phonons, as the bare bands' conductivity masses, averaged over each edge's carriers at 300 K", "program": "The DFT code and BoltzTraP2 26.3.1", "known_error": "In our tests against HSE06 with spin–orbit coupling, r²SCAN's mean masses were 8% off for the electrons of 12 semiconductors and 13% off for the holes of nine, which were mostly too light."}, "notes": ["A carrier's mass is the harmonic mean over directions.", "The distance to the next band is the least at one k-point, among the states within 0.1 eV of the edge.", "Spin–orbit coupling on its heavy atoms can change the masses markedly.", "Coordinates of k are in the reciprocal axes of the conventional cell.", "The remaining notes are on the crystal's structure and ground state.", "Without spin–orbit coupling, a narrow gap in r²SCAN+rVV10 of a compound of Sb, Te, Hg or Tl can be too wide as well as too narrow.", "With spin–orbit coupling a gap in r²SCAN+rVV10 is usually too narrow, so it needn't be nearer the real one than the gap without."], "values": {"electron_mass_mₑ": 0.32, "electron_masses_by_direction_mₑ": {"at 15° from c": 0.25, "along b": 0.26, "at 15° from the normal to the bc plane": 0.71}, "electron_density_of_states_mass_mₑ": 0.55, "effective_density_of_conduction_states_at_300_K_per_cm3": 1e+19, "conduction_bottom_at": "near k = (0.79, 0, −0.21)", "distance_to_the_next_conduction_band_eV": 0.39, "hole_mass_mₑ": 0.41, "hole_masses_by_direction_mₑ": {"along c": 0.17, "along b": 1.1, "normal to the bc plane": 1.8}, "hole_density_of_states_mass_mₑ": 1.1, "effective_density_of_valence_states_at_300_K_per_cm3": 3.1e+19, "valence_top_at": "near k = (0.09, 0.01, 0.26)", "distance_to_the_next_valence_band_eV": 0.82}, "structure": {"cell": {"a": 10.285, "b": 8.061, "c": 4.65, "beta": 115.65}, "sites": [["Tl", "4i", 0.3197, 0, 0.6606], ["Se", "2a", 0, 0, 0], ["S", "8j", 0.0815, 0.2246, 0.7282]], "relaxed_in": "r²SCAN+rVV10", "starting_structure": "a calculated one, made by putting other elements into a structure from the Materials Project or the Crystallography Open Database and relaxing it with the learned potential PET-OMat"}, "ground_state": {"method": "r²SCAN+rVV10", "program": "dft", "energy_above_hull_meV_per_atom": 31, "magnetic_order": "none"}, "run_times": {"this_property": ["r²SCAN+rVV10 single point with band energies, 5 runs (7 atoms, 147 k-points): from 4 s (bands at 279 k-points) to 10 s (bands at 320 k-points) on 16 vCPUs, summing to 33 s.", "r²SCAN+rVV10 single point with band energies (7 atoms, 147 k-points, bands at 1 k-point): 8 s on 4 vCPUs (Intel Xeon).", "BoltzTraP2, band interpolation and Boltzmann transport (7 atoms, 3 bands, 600 irreducible k-points): 6 s on 4 vCPUs (AMD EPYC).", "Together these used 9.7 vCPU-minutes."]}}